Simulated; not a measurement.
{"material": "amorphous SiO₂/largely crystalline HfO₂ with an oxide layer of 50% Sc and 50% Tc", "family": "dipole layers between amorphous silica and largely crystalline hafnia", "design": {"dopant": "Sc", "codopant": "Tc", "share": 50}, "added_cations_1e14_per_cm2": {"Sc": 3.63, "Tc": 3.63}, "method": "Learned potentials made this structure. NEP89 quenched the two films, and PET-MAD relaxed them, and then, with every mass set to 25 u, melted the middle of the stack at 5000 K, held it at 3200 K for 4.5 ps, cooled it to 1400 K in 9 ps and then to 100 K, and relaxed it. r²SCAN at 500 eV (PAW, Γ point, dipole correction) then relaxed it for up to 12 steps, towards 0.12 eV/Å. Atoms tagged 0 stayed where the potentials put them, and those tagged 2 moved as one body. The undoped stacks' and crystalline oxides' values were calculated beforehand in the DFT code, with the same PAW files. A threshold shift is the vacuum step of a blank, which is the same stack with a layer of HfO₂, less this stack's. In trials with Tc alone, no chain of bonds joined the silica to the hafnia in 8 of 11 cells. The shift of such a cell is that of two separate faces with the oxide between them, and not of a bonded gate stack.", "check_against_measurements": "This method missed its check: for six elements, differences between mean shifts were 0.32 V off, where 0.25 was allowed and predicting no change gives 0.44. That supports a large change's direction, and not its size. The other quantities are unchecked. Measured with Sc alone, in other stacks: −0.05 V for a whole film of its oxide, with fixed charge taken out (Adachi et al., ECS Transactions 11(4), 157, 2007). No measured shift was compared for Tc.", "limits": "There is no silicon channel, gate metal or fixed charge, and the layer was put at the interface by hand. The potentials have no explicit long-range electrostatics. PET-MAD's energies favour large dipoles more than r²SCAN's do, so it probably exaggerates differences between layers. The slab's free faces can set its gap. The melt's height is fixed by an assumed volume for each oxide, which the added thickness mostly repeats.", "note": "This is one small glass. Its step scatters from glass to glass by 0.6 to 1.2 V, depending on the layer, so only the mean of many is a prediction. A state's shares are as the DFT code divides it among the atoms, and another division would give other shares.", "zero_of_the_shifts": "The blank only adds HfO₂ to HfO₂, which should shift nothing, yet its vacuum step lies 0.26 ± 0.05 V from that of the stack with no layer, for an unknown cause. So the zero of these shifts is unsure by about that much, and those from the blank were mostly more negative than the measured ones. This layer's mean shift is negative from the blank and positive from the stack with no layer, so the calculation doesn't show which way it moves a threshold.", "threshold_shift_of_all_cells_V": {"mean": -0.241, "standard_error": 0.084, "cells": 105, "mean_from_the_stack_with_no_layer": 0.039}, "r2SCAN": {"vacuum_step_hafnia_less_silica_eV": -1.538, "slab_gap_eV": 1.814, "highest_filled_state_shares": {"Si": 0.0, "O": 0.95, "Hf": 0.05, "Sc": 0.0, "Tc": 0.0}, "lowest_empty_state_shares": {"Si": 0.01, "O": 0.45, "Hf": 0.0, "Sc": 0.03, "Tc": 0.51}, "threshold_shift_V": -0.554, "largest_force_left_eV_per_angstrom": 0.145, "dopants": {"Sc": {"effective_coordination_number": 5.46, "oxygen_bond_angstrom": 2.09, "share_of_its_oxygens_on_Si": 0.05, "share_of_its_oxygens_on_Hf": 0.68}, "Tc": {"effective_coordination_number": 3.92, "oxygen_bond_angstrom": 1.719, "share_of_its_oxygens_on_Si": 0.06, "share_of_its_oxygens_on_Hf": 0.25}}, "Si_O_Si_bridges": 47, "oxygens_on_one_Si": 2, "O_O_bonds": 0}, "structure_from_the_learned_potentials": {"cell_angstrom": [10.5, 10.5, 31.0], "elements": "Si O Si Si Si O O O O Si O O Si O O O O O Si O O Si O O Si Si O Si O Si O O O O Si O O Si O Si O O O Si Si O Si Si Si O Si O O O Si O O O O O O O O Si O O O O O Si O O O Hf Hf Hf Hf Hf Hf O Hf O Hf O O O O O Hf Hf O O O O Hf O O O Hf O O O O O Hf O O O O Hf Hf Hf Hf O O O O O O O O Hf O Hf O O O Hf O O O O Hf O O O O Hf O Hf O O Hf O O O Sc Sc O O O Tc O Tc O O O Tc Sc O O O O Sc O Tc O O O O O O", "tags": "1111011000111011111000110010011000100100011110010011110001100100001101111212212111112121222112222111121212112122121122111121122111221122222212221111111111111111111111111111", "positions_angstrom": [[8.899, 8.795, 12.047], [8.747, 10.38, 12.171], [6.194, 7.628, 11.934], [2.295, 7.257, 9.633], [8.864, 7.868, 6.546], [10.253, 2.066, 11.99], [1.564, 6.092, 10.488], [5.533, 2.681, 6.884], [7.373, 4.471, 6.244], [2.384, 2.802, 9.099], [2.42, 9.498, 12.788], [9.311, 3.988, 10.525], [5.006, 4.913, 11.886], [10.433, 10.126, 8.774], [4.359, 10.174, 10.744], [8.76, 1.248, 9.962], [9.015, 8.257, 10.508], [3.286, 1.768, 9.901], [7.891, 7.494, 9.601], [9.747, 3.645, 5.595], [7.304, 3.575, 8.688], [9.928, 2.061, 5.975], [5.987, 6.09, 12.386], [10.283, 8.466, 12.798], [4.35, 5.27, 9.003], [6.373, 3.944, 7.394], [2.584, 8.416, 10.666], [0.784, 9.171, 7.762], [3.167, 4.187, 8.884], [1.906, 5.648, 12.027], [0.866, 4.43, 12.268], [6.188, 0.344, 5.865], [8.029, 0.079, 7.71], [1.421, 7.861, 8.448], [0.159, 3.424, 11.213], [2.064, 2.247, 7.636], [4.922, 0.519, 8.217], [6.07, 2.078, 12.138], [10.311, 8.581, 6.625], [8.949, 4.845, 6.376], [3.718, 6.763, 9.083], [1.751, 6.874, 13.065], [7.544, 8.149, 12.689], [8.522, 4.524, 9.242], [4.643, 0.917, 9.788], [1.906, 10.106, 7.079], [2.13, 1.106, 6.502], [8.855, 1.357, 11.58], [5.07, 1.144, 6.717], [5.334, 5.141, 7.735], [3.584, 9.149, 11.677], [4.784, 8.31, 12.361], [5.803, 1.732, 10.551], [7.921, 5.907, 9.779], [7.746, 10.481, 6.104], [3.649, 1.097, 5.919], [9.071, 6.394, 5.871], [5.211, 4.882, 10.292], [5.42, 3.515, 12.53], [9.815, 1.931, 7.604], [0.899, 1.515, 5.504], [5.551, 1.013, 13.204], [9.45, 4.824, 7.933], [9.256, 0.728, 8.543], [8.181, 7.773, 8.031], [7.981, 8.925, 5.665], [3.436, 5.172, 12.192], [7.681, 2.249, 12.208], [8.751, 1.072, 5.387], [1.296, 8.397, 13.324], [6.466, 7.886, 10.321], [1.081, 3.06, 9.959], [3.107, 9.139, 19.672], [7.06, 9.059, 25.184], [5.288, 7.779, 19.556], [8.81, 6.475, 24.085], [5.307, 1.223, 24.082], [3.705, 5.008, 21.322], [5.308, 6.473, 24.086], [7.414, 8.963, 19.421], [6.888, 5.096, 21.498], [5.302, 8.984, 21.231], [7.08, 10.017, 21.514], [0.024, 8.701, 19.934], [1.807, 10.354, 25.553], [1.714, 0.96, 21.928], [0.063, 5.066, 23.605], [0.124, 6.229, 19.997], [0.059, 9.062, 25.184], [1.808, 6.473, 24.089], [0.055, 10.316, 23.6], [2.254, 2.14, 18.33], [0.291, 4.701, 17.692], [3.556, 10.311, 23.598], [0.059, 3.81, 25.186], [7.06, 2.336, 23.794], [1.806, 2.66, 25.61], [5.276, 6.272, 21.994], [8.837, 7.474, 20.096], [5.363, 0.935, 21.995], [8.814, 5.956, 21.822], [8.81, 7.911, 25.612], [3.562, 1.165, 20.228], [5.308, 10.352, 25.555], [6.764, 0.013, 18.134], [0.06, 7.592, 23.794], [6.917, 6.516, 20.007], [0.124, 6.516, 15.733], [8.806, 10.352, 25.559], [3.5, 10.114, 21.509], [8.81, 1.224, 24.084], [3.559, 9.059, 25.183], [0.016, 10.047, 21.476], [1.808, 7.913, 25.613], [3.655, 6.578, 19.945], [4.226, 3.812, 19.56], [7.06, 10.309, 23.599], [3.558, 7.586, 23.797], [5.126, 9.405, 18.242], [0.025, 0.869, 19.923], [5.253, 3.764, 21.86], [5.465, 2.339, 20.423], [0.058, 2.344, 23.791], [1.564, 2.175, 20.197], [5.337, 6.832, 17.636], [7.06, 7.586, 23.795], [8.806, 5.102, 25.556], [1.788, 7.618, 20.196], [8.808, 0.934, 21.932], [1.793, 8.93, 21.794], [5.309, 2.66, 25.608], [3.555, 5.059, 23.603], [0.264, 4.956, 21.494], [7.042, 0.898, 20.059], [7.056, 5.06, 23.6], [3.558, 2.337, 23.795], [5.306, 5.101, 25.558], [3.557, 3.808, 25.186], [8.81, 2.66, 25.612], [1.806, 1.225, 24.081], [2.035, 3.797, 21.353], [5.309, 7.911, 25.609], [7.059, 3.808, 25.184], [1.808, 5.103, 25.565], [9.063, 3.438, 15.712], [1.326, 8.836, 14.906], [3.535, 0.211, 18.327], [3.898, 2.974, 17.671], [10.265, 3.373, 20.41], [4.071, 4.564, 16.418], [8.262, 1.838, 17.942], [0.156, 6.359, 17.398], [3.886, 7.08, 15.241], [2.422, 10.256, 15.432], [1.567, 7.222, 17.997], [1.974, 10.032, 17.102], [6.291, 5.802, 15.213], [4.909, 6.084, 16.117], [5.478, 0.754, 15.143], [5.348, 1.636, 18.368], [9.142, 7.061, 18.0], [1.883, 6.263, 21.892], [7.375, 4.476, 17.574], [8.812, 2.042, 20.136], [3.992, 9.703, 14.939], [7.785, 3.082, 16.726], [7.308, 3.45, 20.406], [1.755, 1.106, 14.714], [3.848, 1.171, 16.374], [6.407, 2.638, 15.764], [6.895, 10.453, 16.212], [8.72, 8.805, 21.701]]}, "structure_after_r2SCAN": {"cell_angstrom": [10.5, 10.5, 31.0], "elements": "Si O Si Si Si O O O O Si O O Si O O O O O Si O O Si O O Si Si O Si O Si O O O O Si O O Si O Si O O O Si Si O Si Si Si O Si O O O Si O O O O O O O O Si O O O O O Si O O O Hf Hf Hf Hf Hf Hf O Hf O Hf O O O O O Hf Hf O O O O Hf O O O Hf O O O O O Hf O O O O Hf Hf Hf Hf O O O O O O O O Hf O Hf O O O Hf O O O O Hf O O O O Hf O Hf O O Hf O O O Sc Sc O O O Tc O Tc O O O Tc Sc O O O O Sc O Tc O O O O O O", "tags": "1111011000111011111000110010011000100100011110010011110001100100001101111212212111112121222112222111121212112122121122111121122111221122222212221111111111111111111111111111", "positions_angstrom": [[8.881, 8.779, 12.052], [8.684, 10.359, 12.16], [6.184, 7.599, 11.927], [2.269, 7.2, 9.622], [8.864, 7.868, 6.546], [10.237, 2.016, 11.988], [1.533, 6.008, 10.44], [5.533, 2.681, 6.884], [7.373, 4.471, 6.244], [2.384, 2.802, 9.099], [2.4, 9.453, 12.805], [9.315, 3.952, 10.514], [4.989, 4.88, 11.881], [10.433, 10.126, 8.774], [4.194, 10.094, 10.64], [8.744, 1.24, 9.96], [9.015, 8.243, 10.516], [3.34, 1.82, 9.906], [7.897, 7.481, 9.6], [9.747, 3.645, 5.595], [7.304, 3.575, 8.688], [9.928, 2.061, 5.975], [5.949, 6.07, 12.401], [10.259, 8.482, 12.831], [4.35, 5.27, 9.003], [6.373, 3.944, 7.394], [2.521, 8.27, 10.754], [0.784, 9.171, 7.762], [3.167, 4.187, 8.884], [1.88, 5.598, 11.993], [0.862, 4.372, 12.263], [6.188, 0.344, 5.865], [8.029, 0.079, 7.71], [1.421, 7.861, 8.448], [0.149, 3.37, 11.211], [2.064, 2.247, 7.636], [4.922, 0.519, 8.217], [6.066, 2.023, 12.235], [10.311, 8.581, 6.625], [8.949, 4.845, 6.376], [3.718, 6.763, 9.083], [1.69, 6.812, 13.04], [7.534, 8.112, 12.688], [8.528, 4.513, 9.242], [4.627, 0.874, 9.798], [1.906, 10.106, 7.079], [2.13, 1.106, 6.502], [8.824, 1.339, 11.579], [5.07, 1.144, 6.717], [5.334, 5.141, 7.735], [3.536, 9.092, 11.673], [4.794, 8.329, 12.343], [5.794, 1.552, 10.679], [7.943, 5.898, 9.793], [7.746, 10.481, 6.104], [3.649, 1.097, 5.919], [9.071, 6.394, 5.871], [5.214, 4.874, 10.289], [5.38, 3.47, 12.514], [9.815, 1.931, 7.604], [0.899, 1.515, 5.504], [5.621, 1.032, 13.41], [9.45, 4.824, 7.933], [9.256, 0.728, 8.543], [8.181, 7.773, 8.031], [7.981, 8.925, 5.665], [3.417, 5.15, 12.166], [7.673, 2.246, 12.227], [8.751, 1.072, 5.387], [1.279, 8.343, 13.318], [6.464, 7.86, 10.317], [1.078, 3.003, 9.965], [3.065, 8.762, 19.923], [7.149, 8.54, 25.448], [5.46, 7.269, 19.802], [8.899, 5.956, 24.349], [5.396, 0.704, 24.346], [3.804, 4.534, 21.556], [5.397, 5.953, 24.35], [7.471, 8.452, 19.677], [6.987, 4.584, 21.764], [5.363, 8.499, 21.449], [7.155, 9.524, 21.768], [0.105, 8.219, 20.204], [1.896, 9.835, 25.817], [1.783, 0.464, 22.194], [0.152, 4.547, 23.87], [0.216, 5.739, 20.247], [0.148, 8.542, 25.449], [1.897, 5.954, 24.353], [0.144, 9.796, 23.864], [2.375, 1.665, 18.624], [0.337, 4.288, 17.809], [3.646, 9.792, 23.862], [0.148, 3.29, 25.45], [7.149, 1.817, 24.058], [1.895, 2.141, 25.874], [5.384, 5.774, 22.245], [8.936, 6.984, 20.358], [5.475, 0.43, 22.26], [8.908, 5.458, 22.089], [8.899, 7.391, 25.876], [3.646, 0.714, 20.544], [5.397, 9.832, 25.819], [6.782, -0.454, 18.367], [0.149, 7.073, 24.058], [7.04, 5.987, 20.253], [0.243, 6.233, 15.95], [8.896, 9.833, 25.823], [3.568, 9.622, 21.766], [8.899, 0.705, 24.348], [3.648, 8.54, 25.447], [0.096, 9.555, 21.74], [1.897, 7.394, 25.877], [3.766, 6.154, 20.21], [4.364, 3.362, 19.793], [7.15, 9.79, 23.863], [3.647, 7.066, 24.061], [5.184, 8.897, 18.501], [0.107, 0.378, 20.181], [5.325, 3.268, 22.12], [5.544, 1.841, 20.691], [0.147, 1.824, 24.056], [1.648, 1.686, 20.48], [5.473, 6.283, 17.878], [7.148, 7.067, 24.059], [8.894, 4.582, 25.82], [1.875, 7.145, 20.455], [8.88, 0.434, 22.187], [1.873, 8.422, 22.081], [5.398, 2.14, 25.873], [3.644, 4.54, 23.867], [0.358, 4.477, 21.751], [7.126, 0.394, 20.294], [7.145, 4.541, 23.865], [3.647, 1.817, 24.059], [5.396, 4.582, 25.823], [3.646, 3.289, 25.45], [8.899, 2.141, 25.876], [1.895, 0.706, 24.345], [2.139, 3.326, 21.57], [5.398, 7.392, 25.873], [7.148, 3.288, 25.448], [1.897, 4.584, 25.829], [8.935, 2.492, 15.656], [1.353, 8.682, 14.925], [3.589, -0.242, 18.6], [3.99, 2.529, 17.907], [10.343, 2.873, 20.719], [3.79, 4.254, 16.776], [8.274, 1.414, 18.208], [0.25, 5.96, 17.599], [3.719, 6.846, 15.732], [2.478, 9.988, 15.618], [1.67, 6.752, 18.265], [2.092, 9.609, 17.264], [5.936, 5.31, 15.312], [4.73, 5.693, 16.408], [5.499, 0.508, 15.32], [5.367, 1.097, 18.665], [9.26, 6.667, 18.249], [1.982, 5.765, 22.147], [7.913, 4.112, 17.585], [8.891, 1.549, 20.39], [4.011, 9.506, 14.956], [7.841, 2.583, 16.912], [7.392, 2.948, 20.673], [1.817, 0.907, 15.044], [3.907, 0.785, 16.612], [6.197, 2.404, 16.306], [6.88, 10.198, 16.438], [8.797, 8.307, 21.957]]}, "run_times": ["melt and quench of 2 cells with the learned potential PET-MAD, 64 runs (172 atoms): 2,296 to 7,483 s each on 4 vCPUs (AMD EPYC, Intel Xeon).", "r²SCAN relaxation, 128 runs (172 atoms): 174 to 1,281 s each on 16 vCPUs (AMD EPYC, Intel Xeon).", "HSE06 single point, 4 runs (172 atoms): 741 to 2,002 s each on 16 vCPUs (AMD EPYC, Intel Xeon)."]}